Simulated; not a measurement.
{"formula": "In2SbAs", "space_group": "I-42d", "property": "phonon spectrum", "method": {"name": "harmonic phonons by finite displacements in r²SCAN+rVV10", "program": "The DFT code for the forces and phonopy 4.13 for the interpolation, with our own scripts for the force constants and sums", "known_error": "In our tests on crystals that r²SCAN makes metals without moments, the entropy at 298 K was typically 2% from the measured one and at worst 13% too low (13 crystals), the highest optical frequency at Γ, without any longitudinal shift, typically 4% and at worst 14% (14), and the zone's boundary wasn't tested."}, "notes": ["The force constants are from frozen waves at 4 distinct wavevectors, on a superlattice that is at least 12 Å across.", "The electrons are smeared by 0.15 eV, which weakens any anomaly that comes from the Fermi surface.", "The sums over the modes are given whether or not the crystal survives to each temperature, and leave out anharmonicity, thermal expansion and the electrons' part.", "The k-points can move a metal's low modes far: in our tests a denser mesh raised one by half in one metal, and made a large imaginary one real in another.", "An instability that the Fermi surface causes between the calculated wavevectors could be missed, as could a weak one to a uniform strain.", "The Debye temperature is that of a Debye spectrum with the same mean frequency, and can lie far from the usual one, which rests on the sound waves.", "The dispersion's lines are in the reciprocal axes of the conventional cell, and run from Γ up to the wave that doubles the primitive cell. A point with * is interpolated, which is least sure for the lowest branches, and can make a real mode imaginary.", "Wavevectors q are in the reciprocal axes of the conventional cell.", "The values leave out spin–orbit coupling."], "caution": "Some of these results are doubtful; see the notes after them.", "values": {"has_imaginary_modes": false, "highest_frequency_cm-1": 218, "optical_frequencies_at_gamma_cm-1": [44, 44, 59, 59, 68, 68, 141, 141, 152, 152, 161, 161, 176, 179, 179, 199, 199, 204, 213, 216, 216], "frequencies_at_zone_boundary_cm-1": {"q = (1/2, 1/2, 0)": [36, 36, 37, 37, 45, 45, 64, 64, 114, 114, 140, 140, 169, 169, 171, 171, 178, 178, 201, 201, 207, 207, 217, 217], "q = (0, 0, 1)": [41, 41, 43, 43, 44, 44, 47, 47, 94, 94, 160, 160, 163, 163, 174, 174, 179, 179, 200, 200, 210, 210, 218, 218], "q = (1/2, 0, 1/2)": [43, 44, 51, 52, 54, 55, 67, 68, 95, 100, 128, 131, 160, 161, 173, 174, 177, 182, 202, 203, 212, 214, 216, 217]}, "dispersion_cm-1": {"(ζ, 0, 0)": {"ζ = 0": [0, 0, 0, 44, 44, 59, 59, 67, 68, 141, 141, 152, 152, 161, 161, 176, 179, 179, 199, 199, 204, 213, 216, 216], "ζ = 1/4*": [25, 32, 44, 48, 52, 54, 57, 67, 69, 131, 131, 151, 156, 160, 161, 174, 179, 180, 200, 201, 207, 211, 217, 218], "ζ = 1/2*": [42, 44, 47, 50, 53, 61, 66, 68, 90, 113, 114, 142, 151, 169, 171, 173, 178, 182, 203, 204, 211, 211, 217, 217], "ζ = 3/4*": [43, 43, 46, 49, 50, 53, 54, 57, 97, 97, 130, 152, 157, 173, 175, 177, 177, 179, 202, 207, 208, 211, 216, 217], "ζ = 1": [41, 41, 43, 43, 44, 44, 47, 47, 94, 94, 160, 160, 163, 163, 174, 174, 179, 179, 200, 200, 210, 210, 218, 218]}, "(ζ, ζ, 0)": {"ζ = 0": [0, 0, 0, 44, 44, 59, 59, 67, 68, 141, 141, 152, 152, 161, 161, 176, 179, 179, 199, 199, 204, 213, 216, 216], "ζ = 1/8*": [19, 20, 35, 44, 50, 55, 56, 67, 68, 136, 136, 155, 157, 158, 159, 175, 179, 179, 200, 200, 206, 212, 217, 217], "ζ = 1/4*": [33, 39, 44, 47, 48, 59, 61, 64, 69, 132, 134, 144, 156, 163, 165, 174, 179, 180, 200, 202, 207, 211, 218, 218], "ζ = 3/8*": [39, 39, 41, 45, 47, 47, 56, 65, 93, 131, 137, 138, 161, 168, 169, 173, 178, 179, 199, 203, 206, 210, 217, 218], "ζ = 1/2": [36, 36, 37, 37, 45, 45, 64, 64, 114, 114, 140, 140, 169, 169, 171, 171, 178, 178, 201, 201, 207, 207, 217, 217]}, "(0, 0, ζ)": {"ζ = 0": [0, 0, 0, 44, 44, 59, 59, 67, 68, 141, 141, 152, 152, 161, 161, 176, 179, 179, 199, 199, 204, 213, 216, 216], "ζ = 1/4*": [12, 12, 25, 45, 45, 57, 57, 63, 65, 143, 145, 148, 153, 153, 171, 176, 178, 178, 199, 199, 206, 213, 216, 216], "ζ = 1/2*": [23, 23, 47, 47, 47, 53, 53, 56, 58, 131, 150, 152, 157, 157, 177, 177, 177, 177, 199, 199, 211, 214, 214, 216], "ζ = 3/4*": [34, 34, 45, 45, 45, 49, 49, 50, 73, 113, 156, 159, 161, 161, 175, 175, 178, 179, 199, 199, 212, 212, 216, 218], "ζ = 1": [41, 41, 43, 43, 44, 44, 47, 47, 94, 94, 160, 160, 163, 163, 174, 174, 179, 179, 200, 200, 210, 210, 218, 218]}}, "density_of_states": {"bin_width_cm-1": 20, "percent_of_modes": [0, 5, 22, 7, 2, 3, 8, 4, 22, 2, 24]}, "mean_frequency_cm-1": 132, "mean_frequency_by_element_cm-1": {"In": 117, "Sb": 125, "As": 169}, "debye_temperature_of_the_mean_frequency_K": 252, "widest_gap_cm-1": 17, "branch_groups": [{"branches": 18, "range_cm-1": [0, 182], "kinetic_energy_percent": {"In": 57, "Sb": 33, "As": 11}}, {"branches": 6, "range_cm-1": [199, 218], "kinetic_energy_percent": {"As": 68, "In": 30}}], "zero_point_energy_meV_per_atom": 24.5, "vibrational_free_energy_meV_per_atom": {"50 K": 23, "100 K": 17, "200 K": -9, "298 K": -47, "600 K": -205, "1000 K": -475}, "vibrational_entropy_J_per_K_mol_atoms": {"50 K": 7.4, "100 K": 17.3, "200 K": 31.8, "298 K": 41.1, "600 K": 58.2, "1000 K": 70.8}, "isochoric_heat_capacity_J_per_K_mol_atoms": {"50 K": 10.4, "100 K": 18.1, "200 K": 22.8, "298 K": 23.9, "600 K": 24.7, "1000 K": 24.9}, "isochoric_specific_heat_at_298_K_J_per_g_K": 0.225, "mean_on_site_force_constant_N_per_m": {"In": 119, "Sb": 136, "As": 144}, "rms_displacement_along_one_axis_at_298_K_Å": {"In": 0.12, "Sb": 0.111, "As": 0.108}, "rms_displacement_along_one_axis_at_0_K_Å": {"In": 0.043, "Sb": 0.04, "As": 0.043}, "rms_displacement_by_axis_at_298_K_Å": {"In": {"c": 0.12, "perpendicular to c": 0.12}, "Sb": {"c": 0.113, "perpendicular to c": 0.11}, "As": {"c": 0.106, "perpendicular to c": 0.109}}}, "structure": {"cell": {"a": 6.307, "c": 12.569}, "sites": [["In", "8d", 0.2728, 0.25, 0.125], ["Sb", "4a", 0, 0, 0], ["As", "4b", 0, 0, 0.5]], "relaxed_in": "r²SCAN+rVV10", "starting_structure": "a calculated one from the Alexandria database"}, "ground_state": {"method": "r²SCAN+rVV10", "program": "dft", "energy_above_hull_meV_per_atom": 9, "magnetic_order": "none"}, "notes_on_the_results": {"notes": ["The zone's boundary is listed only where a wave doubles the cell. The softest mode there has 57% of its kinetic energy on In, 29% on Sb and 15% on As.", "It's calculated as a metal, without LO–TO splitting, so if the real crystal has a gap, the top of each band of modes may be too low.", "The remaining notes are on the crystal's structure and ground state.", "In r²SCAN+rVV10, a gap as narrow as this crystal's is often half the real one, or less."]}, "run_times": {"this_property": ["r²SCAN+rVV10 single point (8 atoms, 8×8×8 k-mesh): 43 s on 4 vCPUs (AMD EPYC).", "r²SCAN+rVV10 single point, 30 runs: from 26 s (8 atoms, 8×8×8 k-mesh) to 80 s (16 atoms, 256 k-points) on 16 vCPUs (AMD EPYC), summing to 26 min.", "phonopy, phonon spectrum and thermal properties from given force constants (8 atoms): 2 s on 4 vCPUs (AMD EPYC).", "phonopy, phonon density of states from given force constants (8 atoms): 2 s on 4 vCPUs (AMD EPYC).", "phonopy, phonon dispersion from given force constants (8 atoms): 2 s on 4 vCPUs (AMD EPYC).", "Together these used 7.1 vCPU-hours."]}}